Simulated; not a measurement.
{"formula": "Y2Fe2In", "space_group": "Cmmm", "property": "relaxed structure and formation energy", "method": {"name": "r²SCAN", "program": "dft", "known_error": "On magnetic metals in our tests, it missed measured formation enthalpies by 0.08 eV per atom and volumes by 2% on average. Its competing phases and elements may have used any of our builds. Put on one zero, their energies agreed within 0.13 meV per atom in nine of ten, but about one magnetic run in fifty ended in another state."}, "notes": ["A learned potential took the relaxation's first steps, and DFT finished it. No distortion of lower symmetry was looked for, except any that an order of spins or orbitals brings, so the crystal may be unstable against one.", "The hull is built from a list of measured and predicted phases of these elements, in the same method. Most of those were relaxed by a learned potential and then loosely by DFT, which in a few left the potential's cell as it was.", "In our tests the cohesive energies of 22 transition metals missed by 0.4 eV per atom on average, and a compound carries its elements' errors in proportion.", "The states at the Fermi level are averaged over about 0.1 eV.", "The formation energy is relative to hcp Y (ferromagnetic in r²SCAN, unlike the real metal; the moments lower that metal by about 40 meV per Y atom), ferromagnetic bcc Fe and tetragonal In.", "Our list of phases has no other structure of this formula, so none was compared.", "r²SCAN puts the magnetic metals Cr, Fe and Co too low in energy beside many of their compounds, so one that has been made can seem unstable, most of all where that element is among its competing phases. In our tests, the formation energies of CoSb, Co₂P, Zr₂Co, HfCo₂, FeGe, FeSi and Cr₃Si lay about 0.1 to 0.2 eV per atom above measured ones, but those of Pt's alloys with Cr or Fe (CrPt₃, FePt, FePt₃ and Fe₃Pt) lay about as far below.", "r²SCAN can give a metal moments that are too large, or that the real one lacks, and can choose the wrong order."], "structure": {"cell": {"a": 4.027, "b": 14.351, "c": 3.739}, "sites": [["Y", "4i", 0, 0.1339, 0], ["Fe", "4j", 0, 0.2952, 0.5], ["In", "2c", 0.5, 0, 0.5]], "relaxed_in": "r²SCAN", "before_relaxation": {"source": "a guess, made by putting other elements into another crystal's structure, and relaxing or resizing it with learned potentials", "space_group": "Cmmm", "cell": {"a": 3.99, "b": 14.493, "c": 3.789}, "sites": [["Y", "4i", 0, 0.133, 0], ["Fe", "4j", 0, 0.2924, 0.5], ["In", "2c", 0.5, 0, 0.5]]}}, "values": {"formation_energy_eV_per_atom": -0.154, "energy_above_hull_meV_per_atom": 150, "cohesive_energy_eV_per_atom": 4.15, "band_gap_eV": 0.0, "states_at_fermi_level_per_eV_per_atom": 0.65, "unenhanced_sommerfeld_coefficient_mJ_per_K2_per_mol_of_atoms": 1.53, "density_g_per_cm3": 6.21, "volume_Å3_per_atom": 21.61, "magnetic_order": "ferromagnetic", "kind_of_order_is_decided_in_this_method": true, "net_moment_μB_per_formula_unit": 4.0, "dimensions_of_bonding": 3, "is_polar": false, "nearest_neighbours_Å": {"Fe–Fe": 2.4, "Y–Fe": 2.93, "Fe–In": 2.94}, "neighbours": {"Y": "6 Fe (4 at 2.93 and 2 at 2.98 Å) and 4 In at 3.35 Å", "Fe": "2 Fe at 2.40 Å (114° apart), 6 Y (4 at 2.93 and 2 at 2.98 Å) and 1 In at 2.94 Å", "In": "2 Fe at 2.94 Å (180° apart), 8 Y at 3.35 Å and 2 In at 3.74 Å"}, "shortest_distances_of_other_pairs_Å": {"Y–Y": 3.74}, "lowest_mixture_of_other_formulas": [{"formula": "Y3In2", "space_group": "I4/mcm", "share_of_atoms": 0.5, "formation_energy_eV_per_atom": -0.592, "structure_is_by_analogy": true}, {"formula": "Y6Fe23", "space_group": "Fm-3m", "share_of_atoms": 0.483, "formation_energy_eV_per_atom": -0.017, "structure_is_from": "the Materials Project"}, {"formula": "Fe", "share_of_atoms": 0.017}], "energy_above_that_mixture_meV_per_atom": 150}, "notes_on_the_results": {"notes": ["The relaxed crystal is itself among the listed phases, one built by analogy with a form of Y₂Ni₂In."]}, "run_times": {"relaxation_and_ground_state": ["The learned potential PET-OMat, first guess at the structure, which DFT may not use (5 atoms): 7 s on 4 vCPUs (AMD EPYC).", "r²SCAN single point, 14 runs: from 6 s (5 atoms, 320 k-points, light settings) to 33 s (10 atoms, 160 k-points, spin-polarised, light settings) on 4 vCPUs (Intel Xeon), summing to 4.2 min.", "r²SCAN single point, 6 runs (spin-polarised): from 11 s (10 atoms, 168 k-points, light settings) to 28 s (10 atoms, 192 k-points, light settings) on 16 vCPUs (Intel Xeon), summing to 1.8 min.", "r²SCAN relaxation, 5 runs (spin-polarised): from 14 s (5 atoms, 936 k-points, 4 steps) to 29 s (10 atoms, 180 k-points, 7 steps) on 16 vCPUs (Intel Xeon), summing to 1.9 min.", "r²SCAN relaxation, 2 runs (5 atoms): 13 s (384 k-points, 8 steps) and 13 s (400 k-points, 4 steps) on 4 vCPUs (Intel Xeon).", "r²SCAN single point with band energies (5 atoms, 864 k-points, bands at 330 k-points, spin-polarised): 34 s on 16 vCPUs (Intel Xeon).", "Together these used 87 vCPU-minutes."]}}